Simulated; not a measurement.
{"formula": "Na2MgSi5O12", "space_group": "P2/c", "property": "point defect", "of": {"defect": "Na on Mg's site"}, "method": {"name": "HSE06 supercell at one k-point, with the atoms held where r²SCAN left them after a search in PBEsol, and corrected for its size", "program": "VASP 6.6.1, with our DFT code for the band gap and the permittivities, and pydefect 0.10.1 for the correction"}, "notes": ["Charges from +1 to −1 were calculated, in a supercell of 120 atoms whose images lie 10.1 Å apart. There, at one mean-value k-point, away from Γ, VASP relaxed eleven defect structures with PBEsol, and then, with r²SCAN, the best at each charge that the defect held. A relaxation stops, often at its first step in the second functional, once it is predicted to gain under 4 meV more in the first or 8 meV in the second, and that gain is counted. One that runs out of steps may have up to 50 meV left. The size correction (after Kumagai and Oba) uses a static permittivity of 6.5 to 7.7 by axis.", "Each charge's spin was chosen at a k-point that splits degenerate levels, and in PBEsol unless another came close there, so a higher one may be the true one. Only the nearest neighbours are listed, so longer bonds may be left out.", "The remaining notes are on the crystal's structure and ground state.", "The gap in r²SCAN is typically 20 to 30% too narrow, by our tests."], "caution": "Some of these results are doubtful; see the notes after them.", "values": {"host_band_gap_eV": 7.0, "stable_charges": null, "transition_levels": [{"charges": "+1/0", "above_valence_band_eV": null, "below_conduction_band_eV": null}, {"charges": "0/-1", "above_valence_band_eV": 1.06, "below_conduction_band_eV": 5.94}]}, "structure": {"cell": {"a": 5.272, "b": 8.629, "c": 9.236, "beta": 104.62}, "sites": [["Na", "2e", 0, 0.052, 0.25], ["Na", "2f", 0.5, 0.4571, 0.25], ["Mg", "2e", 0, 0.6553, 0.25], ["Si", "2f", 0.5, 0.8469, 0.25], ["Si", "4g", 0.1989, 0.3351, 0.4628], ["Si", "4g", 0.3182, 0.1515, 0.0448], ["O", "4g", 0.0854, 0.2472, 0.0924], ["O", "4g", 0.1929, 0.4942, 0.9018], ["O", "4g", 0.2606, 0.1558, 0.8621], ["O", "4g", 0.3004, 0.307, 0.6439], ["O", "4g", 0.3168, 0.0151, 0.6243], ["O", "4g", 0.3994, 0.2336, 0.3872]], "relaxed_in": "r²SCAN", "starting_structure": "a measured one from the Crystallography Open Database"}, "ground_state": {"method": "r²SCAN", "program": "our DFT code", "energy_above_hull_meV_per_atom": 13, "magnetic_order": "none"}, "notes_on_the_results": {"notes": ["VASP then ran HSE06 on three of the defect's structures and on the perfect cell, with the atoms held. Those are the states that were stable in r²SCAN or might become so, and the hybrid hasn't tested any other charge. The valence-band top is the perfect cell's highest level, moved by r²SCAN's step from its k-point to the true top, and the gap of 7.0 eV is HSE06's by our DFT code.", "The study in r²SCAN has these doubts. At a charge of +1, but for the move of the valence-band top to HSE06's, holes are bound hardly more deeply than in the perfect crystal, if at all, and may lie on the host. So that charge isn't counted. Whether a charge more positive than 0 is stable isn't known, since that turns on an energy that this method can't give. The hybrid ran only on its structures, so a level beside a charge of +1 isn't settled here either.", "As the Fermi level rises through the gap, the defect's charge seems to go from +1 to 0, then −1. (+1/0) isn't settled, and came out 0.75 eV above the valence-band top and 6.25 eV below the conduction-band bottom. (0/−1) lies 1.06 eV above the valence-band top and 5.94 eV below the conduction-band bottom.", "Counting from the valence-band top, the study from r²SCAN's energies, in the same gap, has (+1/0) at 0.87 eV; (0/−1) at 1.35 eV. Not all of that study's levels are settled.", "At a charge of −1, it has 6 O at 2.15 to 2.31 Å, where Mg had 6 O at 1.99 to 2.21 Å. At a charge of 0, with one unpaired electron and 88% of the atoms' spin on two O, it has 6 O at 2.17 to 2.30 Å, where Mg had 6 O at 1.99 to 2.21 Å. At a charge of +1, with two unpaired electrons and 90% of the atoms' spin on four O, it has 6 O at 2.17 to 2.28 Å, where Mg had 6 O at 1.99 to 2.21 Å.", "At a charge of 0, HSE06 leaves a force of 1.8 eV/Å, net of any in the perfect cell, on an atom, so that state might gain up to some tenths of an eV by relaxing.", "HSE06 often makes so wide a gap too narrow, by a few tenths of an eV or, in the widest, by over 2 eV, so levels may lie further from one edge or both than is given, and one just inside the true gap may be missed."], "on_the_method": {"known_error": "This sort of defect wasn't checked systematically, but donors' levels deeper than 0.1 eV were 0.3 eV from measured ones on average, and anion vacancies' 0.5 eV."}}, "run_times": {"this_property": ["Our DFT code, r²SCAN single point (40 atoms, 24 k-points): 16 s on 4 vCPUs (AMD EPYC).", "Our DFT code, HSE06 single point with band energies (40 atoms, 16 k-points, bands at 1 k-point): 2.4 min on 16 vCPUs (Intel Xeon).", "Our DFT code, r²SCAN single point with band energies (40 atoms, 54 k-points, bands at 4 k-points): 10 s on 16 vCPUs (Intel Xeon).", "Our DFT code, r²SCAN DFPT Γ-point phonons, permittivity and Born charges with their ground state (40 atoms, 24 k-points, further k-points of its own for the field's response): 1.7 min on 16 vCPUs (AMD EPYC).", "pydefect, finite-size charge corrections, 12 runs: 2 to 4 s each on 4 vCPUs (AMD EPYC), summing to 36 s.", "Its runs, timed or not, include those on the perfect crystal, and the semilocal search for the defect's structures."]}}